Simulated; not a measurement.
{"step": "CH3CHCH3* → CH3CCH3* + H*", "face": "γ-TiAl(110)", "about": "Part of a network of reactions for the thermal atomic layer deposition of TiAl on itself. The slab was cut from the crystal at rev-vdW-DF2's lattice (a = 2.808, c = 4.064 Å), and is 8.4 Å thick, with its lowest 57% of atoms held and Al outermost. Its indices are those of the usual four-atom cell, whose a is √2 times that one. In rev-vdW-DF2 it had the lowest surface energy, by only 1 to 3%, of 8 endings of 5 low-index faces that aren't polar, each in its smallest cell, at chemical potentials midway between those of the film's equilibria with its two neighbouring solids. In rev-vdW-DF2's tests of this slab with Cl, CO and an adatom, a finer k-mesh than the energies' moved an energy of adsorption by up to 0.02 eV (1.3%), a wider cell (where the site was the same) by 0.02 eV (1.4%), and more held layers by 0.09 eV (6.0%), where the percentages are of those energies' mean size. The film is taken to be this form of the crystal, though it may grow in another, or be amorphous. The clean slab has no moment in rev-vdW-DF2, but r²SCAN+rVV10 has a magnetic state that is 5 meV an atom lower, which isn't used.", "method": "Plane-wave PAW DFT in our DFT code. rev-vdW-DF2 made the structures and vibrations, from starts that learned potentials proposed, and r²SCAN+rVV10, optB88-vdW and RPBE are single points on those structures. optB88-vdW is close kin to rev-vdW-DF2, so their agreement shows little, and RPBE has no dispersion, so it binds large fragments too weakly. A star marks what is adsorbed. Each fragment is alone in its cell on a clean face, where a film that grows is crowded and rough. Energies are electronic, with no zero-point energy unless they say so. The slab is Al48Ti36, with its lowest 48 atoms held, in a cell of 1.37 nm² by 25 Å, with a dipole correction. Its k-mesh is 2×2 shifted for structures and 3×3 for energies, which are extrapolated from a Gaussian smearing of 0.2 eV. Each energy had a search for lower electronic states. rev-vdW-DF2's also tested for a magnet, and the other methods have spin only where it found one. Wavenumbers are with the slab held still, so by the reduced mass the stretch of a bond to one of its atoms is too low, by up to about half where that atom is much the lighter. Reactants and products are each at their lowest found, and apart, from runs that aren't among those timed here. Atoms count as bonded within 1.22 times the sum of their covalent radii plus 0.1 Å, and hollows of different stacking aren't told apart.", "search": "The learned potential PET-MAD began 18 scans and 40 guesses with the bonds half made, and refined the lowest, which it also tried at 24 other places. Another learned potential climbed from 32 copies of the lowest tops. DFT tried 2 of the lowest paths, and a lower one may exist. Moves between sites and conformers are taken to be faster than the step. One calculator jumped between all these structures, which is the likely cause of any warning on its trajectory's energy.", "known_errors": ["Against 15 barriers of small molecules on Ru, Rh, Ir and NiAl, derived from measurements (three are those of functionals that match molecular beams, one of them RPBE), the mean absolute error was 0.41 eV (46% of the mean size) in rev-vdW-DF2, 0.50 (55%) in r²SCAN+rVV10, 0.35 (39%) in optB88-vdW and 0.16 (18%) in RPBE. On average rev-vdW-DF2 put the 7 from the gas 0.56 eV (77%) too low, the 5 splittings on the surface 0.29 eV (31%) too low and the 3 recombinations 0.28 eV (22%) too high. In rev-vdW-DF2, 29 differences between them of over 0.2 eV (0.87 on average) were 58% off, and 86% had the right sign. So rev-vdW-DF2 missed our pass mark (0.2 eV and 25%, with differences under 50% off and 85% right in sign). RPBE met it. Trends between faces are barely tested. No measured case had a halogen, a precursor or a large ligand, or was on Mo or a silicide.", "A random 162 steps were searched again on PET-MAD alone, about three times as hard and from another seed. In rev-vdW-DF2 its top was over 0.1 eV lower (about 14% of a typical barrier) in 24, and that much higher in 11. Only 10 of the lower ones were converged saddles that lead to the products, and those were at most 0.5 eV lower.", "As a test of the program alone, VASP made r²SCAN+rVV10 single points on the same structures for 1099 steps of smaller fragments without spin. Its barriers differed from our DFT code's by a mean 0.004 eV (0.6% of their mean size), and by at most 0.03."], "outcome": "The top is a saddle that was converged on DFT's forces, with a negative curvature along its mode. DFT relaxations from its two sides gave the structures before and after it. Those could stop at 0.05 eV/Å, so either may be a shelf and no true minimum.", "top_above_the_reactants_eV": {"rev-vdW-DF2": 1.13, "r²SCAN+rVV10": 1.18, "optB88-vdW": 1.18, "RPBE": 1.44, "range": "0.31 eV, 25% of their mean size (0.05 eV without RPBE)"}, "reaction_energy_eV": {"rev-vdW-DF2": 0.12, "r²SCAN+rVV10": 0.14, "optB88-vdW": 0.13, "RPBE": 0.41, "range": "0.29 eV, 145% of their mean size (0.02 eV without RPBE)", "signs": "agree"}, "rates": {"about": "By transition-state theory, at kT/h over the highest in free energy of the top and the two sides, with no tunnelling, diffusion or count of equivalent paths. Where two fragments meet, a constant is per site, and is to be multiplied by both coverages. The adsorbate's atoms vibrate harmonically on a rigid slab, with imaginary modes and those under 50 cm⁻¹ raised to that, which understates the entropy of what is loosely bound.", "°C": [200, 300, 400], "forward": {"rev-vdW-DF2_zero_point_change_to_the_top_eV": -0.21, "rev-vdW-DF2_prefactor_over_the_top_at_300_°C_per_s": "5.0e+12", "log10_rate_constant_per_s": {"rev-vdW-DF2": [2.8, 4.6, 5.9], "r²SCAN+rVV10": [2.4, 4.2, 5.6], "optB88-vdW": [2.3, 4.2, 5.5], "RPBE": [-0.5, 1.9, 3.6], "range": [3.3, 2.7, 2.3], "range_without_RPBE": [0.5, 0.4, 0.4]}}, "backward": {"rev-vdW-DF2_zero_point_change_to_the_top_eV": -0.08, "rev-vdW-DF2_prefactor_over_the_top_at_300_°C_per_s": "2.7e+13", "log10_rate_constant_per_s": {"rev-vdW-DF2": [3.4, 5.2, 6.5], "r²SCAN+rVV10": [3.2, 5.1, 6.4], "optB88-vdW": [3.0, 4.9, 6.2], "RPBE": [3.2, 5.1, 6.4], "range": [0.4, 0.3, 0.3], "range_without_RPBE": [0.4, 0.3, 0.3]}}}, "in_rev-vdW-DF2": {"apart": {"CH3CHCH3*": "C to 1 Al", "CH3CCH3*": "C to 2 Al", "H*": "H to 1 Al and 2 Ti"}, "along_the_path": {"before": {"eV_against_the_top_on_the_structures_mesh": -1.12, "parting_C5–H6_Å": 1.11, "bonded": "C to 1 Al"}, "top": {"eV_against_the_top_on_the_structures_mesh": 0.0, "parting_C5–H6_Å": 1.74, "bonded": "C to 1 Al; H to 2 Ti"}, "after": {"eV_against_the_top_on_the_structures_mesh": -0.25, "parting_C5–H6_Å": 2.75, "bonded": "C to 1 Al; H to 1 Al and 2 Ti"}}, "at_the_top": {"bonds_to_the_slab_Å": {"C5–Al(s)": [1.97], "H6–Ti(s)": [2.11, 2.11]}, "own_bonds_Å": {"C1–C5": 1.51, "C5–C7": 1.51}, "bader_charge_e": -1.27, "bader_charges_e": {"C1": 0.01, "C5": -0.69, "C7": 0.01}, "work_function_eV": {"clean": 4.29, "with_it": 4.04}, "d_band_centre_of_the_bonded_atoms_when_clean_eV": 1.13, "largest_move_of_a_slab_atom_Å": 0.47, "wavenumbers_cm-1": "841i 48 100 128 163 194 244 248 380 485 819 890 902 927 985 1000 1113 1128 1327 1344 1374 1399 1403 1428 2854 2856 2913 2917 2958 2959", "structure_Å": "C1 0.00 0.00 2.47; H2 1.11 0.06 2.54; H3 -0.34 0.96 2.05; H4 -0.37 -0.07 3.51; C5 -0.46 -1.22 1.72; H6 0.62 -1.22 0.36; C7 -0.01 -2.45 2.47; H8 1.10 -2.53 2.53; H9 -0.36 -3.41 2.05; H10 -0.37 -2.38 3.51; Al(s) -1.86 -1.22 0.34; Ti(s) 0.50 -2.59 -1.24; Ti(s) 0.49 0.15 -1.24"}}, "run_times": ["a search for a fragment's poses with the learned potential PET-MAD (94 atoms): 394 s on 16 vCPUs (AMD EPYC).", "a search for a step's saddles with the learned potential PET-MAD (94 atoms): 1,060 s on 16 vCPUs (AMD EPYC).", "rev-vdW-DF2 search for a saddle and its ends in our DFT code, with the learned potential PET-MAD choosing the steps (94 atoms): 563 s on 16 vCPUs (AMD EPYC).", "rev-vdW-DF2 relaxation of a slab in our DFT code (84 atoms): 24 s on 16 vCPUs (AMD EPYC).", "rev-vdW-DF2 single point on a slab in our DFT code, with a search for lower electronic states, 3 runs (84 to 94 atoms): 22 to 336 s each on 16 vCPUs (AMD EPYC).", "r²SCAN+rVV10 single point on a slab in our DFT code, with a search for lower electronic states, 2 runs (84 to 94 atoms): 85 to 373 s each on 16 vCPUs (AMD EPYC, Intel Xeon).", "optB88-vdW single point on a slab in our DFT code, with a search for lower electronic states, 2 runs (84 to 94 atoms): 35 to 97 s each on 16 vCPUs (AMD EPYC, Intel Xeon).", "RPBE single point on a slab in our DFT code, with a search for lower electronic states, 2 runs (84 to 94 atoms): 26 to 72 s each on 16 vCPUs (AMD EPYC).", "searches for saddles and their ends with a learned potential, and not DFT (94 atoms): 7 s on one shared H100.", "rev-vdW-DF2 force constants of an adsorbate by finite differences in our DFT code, 2 runs (94 atoms): 385 to 403 s each on 16 vCPUs (AMD EPYC)."]}